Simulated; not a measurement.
{"formula": "CaYPt2", "space_group": "Pmn2_1", "property": "relaxed structure and formation energy", "method": {"name": "r²SCAN", "program": "our DFT code", "known_error": "On alloys and other crystals with few anions or none in our tests, it missed measured formation enthalpies by 0.05 eV per atom and volumes by 1.5% on average. Its competing phases and elements may have used any of our builds. Put on one zero, their energies agreed within 0.13 meV per atom in nine of ten, but about one magnetic run in fifty ended in another state."}, "notes": ["A learned potential took the relaxation's first steps, and DFT finished it. No distortion of lower symmetry was looked for, except any that an order of spins or orbitals brings, so the crystal may be unstable against one.", "The values with spin–orbit coupling rest on a further run, with no atom moved. All the others leave it out. In our tests on six compounds, our DFT code and VASP differed by 0.01 eV per atom on average in the coupling's effect on the formation energy.", "The hull is built from a list of measured and predicted phases of these elements, in the same method. Most of those were relaxed by a learned potential and then loosely by DFT, which in a few left the potential's cell as it was.", "In our tests the cohesive energies of 22 transition metals missed by 0.4 eV per atom on average, and a compound carries its elements' errors in proportion.", "The states at the Fermi level are averaged over about 0.1 eV.", "A label such as Pt1 counts that element's sites, in the structure's order.", "The formation energy is relative to fcc Ca, hcp Y (ferromagnetic in r²SCAN, unlike the real metal; the moments lower that metal by about 40 meV per Y atom) and fcc Pt."], "values": {"formation_energy_eV_per_atom": -1.172, "energy_above_hull_meV_per_atom": 0, "cohesive_energy_eV_per_atom": 5.56, "band_gap_eV": 0.0, "states_at_fermi_level_per_eV_per_atom": 0.34, "unenhanced_sommerfeld_coefficient_mJ_per_K2_per_mol_of_atoms": 0.81, "density_g_per_cm3": 9.56, "volume_Å3_per_atom": 22.54, "magnetic_order": "none", "formation_energy_with_spin_orbit_eV_per_atom": -1.121, "band_gap_with_spin_orbit_eV": 0.0, "states_at_fermi_level_with_spin_orbit_per_eV_per_atom": 0.36, "dimensions_of_bonding": 3, "is_polar": true, "nearest_neighbours_Å": {"Pt–Pt": 2.81, "Y–Pt": 2.89, "Ca–Pt": 3.0}, "neighbours": {"Ca": "7 Pt at 3.00 to 3.16 Å and 4 Ca at 3.70 Å", "Y": "7 Pt at 2.89 to 3.06 Å", "Pt1": "2 Pt at 2.81 Å, 3 Y (2 at 2.92 and 1 at 2.97 Å) and 4 Ca (1 at 3.00, 2 at 3.06 and 1 at 3.12 Å)", "Pt2": "2 Pt at 2.81 Å, 4 Y (1 at 2.89, 2 at 2.92 and 1 at 3.06 Å) and 3 Ca (2 at 3.05 and 1 at 3.16 Å)"}, "shortest_distances_of_other_pairs_Å": {"Y–Y": 3.72, "Ca–Y": 3.75}, "lowest_mixture_of_other_formulas": [{"formula": "CaPt", "space_group": "P6_3/mmc", "share_of_atoms": 0.5, "formation_energy_eV_per_atom": -0.971, "structure_is_by_analogy": true}, {"formula": "YPt", "space_group": "Pnma", "share_of_atoms": 0.5, "formation_energy_eV_per_atom": -1.351, "structure_is_from": "the Materials Project"}], "energy_above_that_mixture_meV_per_atom": -11}, "structure": {"cell": {"a": 4.367, "b": 7.297, "c": 5.66}, "sites": [["Ca", "2a", 0, 0.0668, 0], ["Y", "2a", 0, 0.5706, 0.231], ["Pt", "2a", 0, 0.2264, 0.5109], ["Pt", "2a", 0, 0.6946, 0.7153]], "relaxed_in": "r²SCAN", "before_relaxation": {"source": "a guess, made by putting other elements into another crystal's structure, and relaxing or resizing it with learned potentials", "space_group": "Pmn2_1", "cell": {"a": 4.405, "b": 7.292, "c": 5.616}, "sites": [["Ca", "2a", 0, 0.0644, 0], ["Y", "2a", 0, 0.5672, 0.2209], ["Pt", "2a", 0, 0.2241, 0.5087], ["Pt", "2a", 0, 0.6955, 0.7055]]}}, "notes_on_the_results": {"notes": ["Learned potentials relaxed some other structures of this formula and put them higher, and DFT didn't calculate them, so one may still be lower. The nearest are in space groups P4/mmm and Fm-3m, and are estimated to lie about 25 and 40 meV per atom higher.", "The relaxed crystal is itself among the listed phases, one built by analogy with a form of LuYPt₂.", "No lower state came from starting with parallel spins."]}, "run_times": {"relaxation_and_ground_state": ["The learned potential PET-MAD, first guess at the structure, which DFT may not use (8 atoms): 17 s on 4 vCPUs (AMD EPYC).", "Our DFT code, r²SCAN single point, 5 runs (8 atoms): from 9 s (180 k-points, light settings) to 24 s (480 k-points) on 4 vCPUs (AMD EPYC), summing to 94 s.", "Our DFT code, r²SCAN relaxation (8 atoms, 224 k-points, 5 steps): 13 s on 16 vCPUs (AMD EPYC).", "Our DFT code, r²SCAN single point with band energies (8 atoms, 240 k-points, bands at 230 k-points): 14 s on 16 vCPUs (AMD EPYC).", "Our DFT code, r²SCAN single point with density of states (8 atoms, 96 k-points, 768-point k-mesh for the density of states): 32 s on 4 vCPUs (AMD EPYC).", "Our DFT code, r²SCAN+SOC single point with density of states (8 atoms, 96 k-points, 768-point k-mesh for the density of states): 33 s on 16 vCPUs (AMD EPYC).", "Together these used 26 vCPU-minutes."]}}